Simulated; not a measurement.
{"formula": "NaMn(CN)3", "space_group": "R-3", "property": "band gap and magnetic moments under pressure", "method": {"name": "r²SCAN, from cells of slightly less and more volume with the shape and atoms relaxed, at 0 K", "program": "dft", "known_error": "In our tests of r²SCAN on nine mostly stiff crystals without moments, the gap's dE/d ln V was on average 1.0 eV from the measured one and its dE/dP 7 meV per GPa, though a soft crystal's error per GPa can be many times that, and those tests say nothing of a magnet's slopes."}, "notes": ["The remaining notes are on the crystal's structure and ground state.", "r²SCAN can choose the wrong magnetic order, or give one to a crystal that really has none."], "caution": "The crystal's structure or ground state is in some doubt; see the notes after the results.", "structure": {"cell": {"a": 6.435, "c": 19.469}, "sites": [["Na", "6c", 0, 0, 0.1861], ["Mn", "3a", 0, 0, 0], ["Mn", "3b", 0, 0, 0.5], ["C", "18f", 0.0284, 0.2488, 0.0608], ["N", "18f", 0.0051, 0.2863, 0.437]], "relaxed_in": "r²SCAN", "starting_structure": "a measured one from the Crystallography Open Database"}, "values": {"gap_slope_with_pressure_meV_per_GPa": -78.2, "gap_slope_with_log_volume_eV": 2.69, "least_direct_gap_slope_with_log_volume_eV": 1.73, "log_moment_slope_with_log_volume": 0.2, "hydrostatic_bulk_modulus_GPa": 34.3}, "ground_state": {"method": "r²SCAN", "program": "dft", "energy_above_hull_meV_per_atom": 196, "band_gap_eV": 0.44, "magnetic_order": "antiferromagnetic", "kind_of_order_is_decided_in_this_method": false}, "notes_on_the_results": {"notes": ["With 2% less and more volume (steps of 0.02 in ln V), and the shape and atoms relaxed, in the same magnetic order, the pressure changes by +0.70 and −0.67 GPa, which is a bulk modulus of 34.3 GPa. Each 1% of volume changes a by 0.42% and c by 0.16%.", "The r²SCAN gap changes by −55 meV when squeezed and by +52 meV when stretched, so dE/d ln V is 2.69 eV and dE/dP is −78.2 meV per GPa.", "The least direct gap changes by −35 meV when squeezed and by +34 meV when stretched, so its dE/d ln V is 1.73 eV and its dE/dP is −50.5 meV per GPa.", "The integral of the spin density's size, which is 0.38 μB per atom, changes by −0.43% when squeezed and by +0.37% when stretched, so d ln m/d ln V is 0.20.", "The remaining notes are on the crystal's structure and ground state.", "The magnetic order is undecided, since the lowest states are too close to rank with confidence.", "In its magnetic order, a distortion strains the crystal by up to 0.9% and shifts atoms by up to 0.04 Å, which is averaged out in the structure that is given.", "Without a U, the gap in r²SCAN of a compound with moments on an open d shell can be several times too narrow."]}, "run_times": {"this_property": ["r²SCAN relaxation in a fixed cell, 11 runs (32 atoms, 90 k-points, spin-polarised): from 41 s (3 steps) to 1.8 min (6 steps) on 16 vCPUs (AMD EPYC), summing to 13 min.", "r²SCAN single point with band energies, 3 runs (32 atoms, 90 k-points, bands at 54 k-points, spin-polarised): 39 to 65 s each on 16 vCPUs (AMD EPYC), summing to 2.4 min.", "Together these used 4.2 vCPU-hours."]}}